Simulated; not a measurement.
{"formula": "ZrO2", "space_group": "P2_1/c", "property": "point defect", "of": {"defect": "Cl on O's site", "site": ["O", "4e", 0.4311, 0.1671, 0.6554]}, "method": {"name": "HSE06 supercell at one k-point, with the atoms held where r²SCAN left them after a search in PBEsol, and corrected for its size", "program": "VASP 6.6.1, with our DFT code for the band gap and the permittivities, and pydefect 0.10.1 for the correction"}, "notes": ["Charges from +1 to −1 were calculated, in a supercell of 72 atoms whose images lie 9.6 Å apart. There, at one mean-value k-point, away from Γ, VASP relaxed twelve defect structures with PBEsol, and then, with r²SCAN, the best at each charge that the defect held. A relaxation stops, often at its first step in the second functional, once it is predicted to gain under 4 meV more in the first or 8 meV in the second, and that gain is counted. One that runs out of steps may have up to 50 meV left. The size correction (after Kumagai and Oba) uses a static permittivity of 17 to 23 by axis. Of two sites it is on the one that is lowest at a charge of +1, by 0.71 eV in PBEsol. Its other charges were started only there, and on another site its levels may differ.", "Only the nearest neighbours are listed, so longer bonds may be left out.", "The remaining notes are on the crystal's structure and ground state.", "The gap in r²SCAN is typically 20 to 30% too narrow, by our tests."], "caution": "Some of these results are doubtful; see the notes after them.", "values": {"host_band_gap_eV": 5.21, "stable_charges": null, "transition_levels": [{"charges": "+1/0", "above_valence_band_eV": null, "below_conduction_band_eV": null}, {"charges": "0/-1", "above_valence_band_eV": null, "below_conduction_band_eV": null}]}, "structure": {"cell": {"a": 5.154, "b": 5.226, "c": 5.331, "beta": 99.41}, "sites": [["Zr", "4e", 0.2239, 0.0421, 0.2903], ["O", "4e", 0.0503, 0.7573, 0.0222], ["O", "4e", 0.4311, 0.1671, 0.6554]], "relaxed_in": "r²SCAN", "starting_structure": "a calculated one from the Open Quantum Materials Database"}, "ground_state": {"method": "r²SCAN", "program": "our DFT code", "energy_above_hull_meV_per_atom": 0, "magnetic_order": "none"}, "notes_on_the_results": {"notes": ["VASP then ran HSE06 on four of the defect's structures and on the perfect cell, with the atoms held. Those are the states that were stable in r²SCAN or might become so, and the hybrid hasn't tested any other charge. The valence-band top is the perfect cell's highest level, moved by r²SCAN's step from its k-point to the true top, and the gap of 5.2 eV is HSE06's by our DFT code.", "As the Fermi level rises through the gap, the defect's charge seems to go from +1 to 0, then −1. (+1/0) isn't settled: at a charge of 0, the study in r²SCAN, with self-interaction taken out, traps its electron, and the hybrid binds it less than that study does, and by under 0.6 eV if at all, on a structure from that study. Whatever that state's energy, the charges +1 and −1 cross 5.09 eV above the valence-band top and 0.12 eV below the conduction-band bottom, so the donor level is at least that deep. (0/−1) isn't settled: at a charge of 0, the study in r²SCAN, with self-interaction taken out, traps its electron, and the hybrid binds it less than that study does, and by under 0.6 eV if at all, on a structure from that study. The charge of −1 may not be stable at all, since the state at a charge of 0 may lie lower.", "Counting from the valence-band top, the study from r²SCAN's energies, in the same gap, has (+1/0) at 4.80 eV; (0/−1) unsettled at 5.20 eV. That study's energy at a charge of 0 isn't plain r²SCAN's, whose self-interaction tends to spread a carrier. The trapped electron's energy is taken from its orbital, as calculated in the same structure without that carrier.", "At a charge of +1, it has 3 Zr at 2.43 to 2.64 Å and 6 O at 2.63 to 2.95 Å, where O had 3 Zr at 2.05 to 2.16 Å and 4 O at 2.55 to 2.97 Å, and lies 0.7 Å off the site. At a charge of −1, it has 4 Zr at 2.40 to 2.85 Å and 5 O at 2.54 to 2.85 Å, where O had 3 Zr at 2.05 to 2.16 Å and 2 O at 2.59 to 2.96 Å, and lies 1.0 Å off the site.", "With self-interaction taken out, the study in r²SCAN traps an electron 0.41 eV from the conduction-band bottom, at a charge of 0. Methods can differ by half an eV or more on such a carrier, even on one structure.", "These further numbers aren't settled. A state at a charge of 0 isn't counted, since a carrier is bound less than in r²SCAN with its self-interaction taken out. If it is counted, then by HSE06's own states, at +1, 0 and −1, (+1/0) lies 0.14 eV below the conduction-band bottom, and (0/−1) lies 0.09 eV below the conduction-band bottom.", "HSE06 often makes so wide a gap too narrow, by a few tenths of an eV or, in the widest, by over 2 eV, so levels may lie further from one edge or both than is given, and one just inside the true gap may be missed.", "The remaining notes are on the crystal's structure and ground state.", "The crystal's relaxation moved far from the starting structure."], "on_the_method": {"known_error": "Twenty donors' levels were 0.13 eV from measured ones on average, but the eight deeper than 0.1 eV were 0.3 off and the worst 1.2."}}, "run_times": {"this_property": ["Our DFT code, r²SCAN single point (12 atoms, 72 k-points): 22 s on 4 vCPUs (Intel Xeon).", "Our DFT code, HSE06 single point with band energies (12 atoms, 40 k-points, bands at 3 k-points): 31 s on 16 vCPUs (AMD EPYC).", "Our DFT code, r²SCAN single point with band energies (12 atoms, 126 k-points, bands at 4 k-points): 12 s on 4 vCPUs (Intel Xeon).", "Our DFT code, r²SCAN DFPT Γ-point phonons, permittivity and Born charges with their ground state (12 atoms, 72 k-points, further k-points of its own for the field's response): 23 s on 16 vCPUs (AMD EPYC).", "pydefect, finite-size charge corrections, 19 runs: 2 to 5 s each on 4 vCPUs, summing to 53 s.", "Its runs, timed or not, include those on the perfect crystal, and the semilocal search for the defect's structures."]}}